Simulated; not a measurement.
{"fragment": "Al(N(CH3)2)(Me-amd)", "formula": "AlC6H15N3", "abbreviations": {"Me-amd": "N,N'-dimethylacetamidinate, C4H9N2"}, "face": "θ-CuAl₂(101)", "about": "Part of a network of reactions for the thermal atomic layer deposition of CuAl2 on itself. The slab was cut from the crystal at rev-vdW-DF2's lattice (a = 6.044, c = 4.870 Å), and is 6.3 Å thick, with its lowest 42% of atoms held and Al and Cu outermost. In rev-vdW-DF2 its surface energy is 20% above that of the lowest face that was tried, (001), at chemical potentials midway between those of the film's equilibria with its two neighbouring solids. In rev-vdW-DF2's tests of this slab with Cl, CO and an adatom, a finer k-mesh than the energies' moved an energy of adsorption by up to 0.03 eV (2.5%), a wider cell (where the site was the same) by 0.01 eV (1.1%), and more held layers by 0.11 eV (10.4%), where the percentages are of those energies' mean size. By rev-vdW-DF2's static energies this ending would take up more Al even at the film's Al-poor limit, so a lone fragment here binds to a face that would probably be partly covered. The film is taken to be this form of the crystal, though it may grow in another, or be amorphous.", "method": "Plane-wave PAW DFT. rev-vdW-DF2 made the structures and vibrations, from starts that learned potentials proposed, and r²SCAN+rVV10, optB88-vdW and RPBE are single points on those structures. optB88-vdW is close kin to rev-vdW-DF2, so their agreement shows little, and RPBE has no dispersion, so it binds large fragments too weakly. A star marks what is adsorbed. Each fragment is alone in its cell on a clean face, where a film that grows is crowded and rough. Energies are electronic, with no zero-point energy unless they say so. The slab is Al64Cu32, with its lowest 40 atoms held, in a cell of 1.88 nm² by 25 Å, with a dipole correction. Its k-mesh is 2×2 shifted for structures and 2×2 shifted for energies, which are extrapolated from a Gaussian smearing of 0.2 eV. Each energy had a search for lower electronic states. rev-vdW-DF2's also tested for a magnet, and the other methods have spin only where it found one. Free molecules and solids were relaxed in rev-vdW-DF2 too, in cells and meshes of their own, and each method has one cutoff for them and the slab. Atoms count as bonded within 1.22 times the sum of their covalent radii plus 0.1 Å, and hollows of different stacking aren't told apart. Wavenumbers are with the slab held still, so by the reduced mass the stretch of a bond to one of its atoms is too low, by up to about half where that atom is much the lighter.", "search": "The learned potential PET-MAD relaxed 112 starts, which were made by docking it at random sites. It then tried 96 changes to the lowest. Another learned potential relaxed 144 more starts. DFT relaxed 4 of the proposed structures.", "known_errors": ["Against 9 binding energies of H, O and small molecules on Ru, Rh and Ir, derived from measurements, the mean absolute error was 0.33 eV (29% of the mean size) in rev-vdW-DF2, 0.49 (43%) in r²SCAN+rVV10, 0.33 (29%) in optB88-vdW and 0.29 (25%) in RPBE. In rev-vdW-DF2, all of them were too strong. RPBE's error is mostly that of NH₃ and two alkanes, which it binds too weakly or not at all. In rev-vdW-DF2, 7 differences between them of over 0.2 eV (0.61 on average) were 25% off, and 100% had the right sign. So rev-vdW-DF2 missed our pass mark (0.2 eV and 25%, with differences under 50% off and 85% right in sign). Trends between faces are barely tested. No measured case had a halogen, a precursor or a large ligand, or was on Mo or a compound.", "In all 26 whole reactions that were checked against tabulated enthalpies (of metal halides, carbonyls and RuO₄), all four methods put the way from the gaseous precursor to the film too far uphill, by a mean 1.6 to 1.9 eV a molecule (47% to 57% of the mean size). Their spread doesn't show this error, and how it's shared among the steps is unknown.", "A random 75 early fragments were searched again, about three times as hard and from another seed. In rev-vdW-DF2 that found a state over 0.1 eV lower (3% of a mean formation energy) in 6 of them, by at most 0.8 eV. The larger ones among them had had about 50 to 65 starts on PET-MAD, where later ones have 112."], "first_starts_that_became_something_else_on_PET-MAD": {"Al(CH3CNCH3)(N(CH3)2)(CH3N)*": 1}, "formation_energy_eV": {"reaction": "Al(solid) + 6 CH4(g) + 3 NH3(g) → Al(N(CH3)2)(Me-amd)* + 9 H2(g)", "rev-vdW-DF2": 3.31, "r²SCAN+rVV10": 3.78, "optB88-vdW": 2.95, "RPBE": 5.92, "range": "2.97 eV, 74% of their mean size (0.83 eV without RPBE)", "signs": "agree"}, "in_rev-vdW-DF2": {"bonded": "Al to 1 Al and 1 Cu; N to 1 Al", "bonds_to_the_slab_Å": {"Al1–Cu(s)": [2.32], "Al1–Al(s)": [2.85], "N6–Al(s)": [2.0]}, "own_bonds_Å": {"Al1–N6": 1.97, "C2–N6": 1.48, "N6–C7": 1.48, "Al1–N15": 1.92, "C11–N15": 1.45, "Al1–C16": 2.33, "N15–C16": 1.34, "C16–C17": 1.49, "Al1–N21": 1.92, "C16–N21": 1.34, "N21–C22": 1.45}, "bader_charge_e": 0.43, "bader_charges_e": {"Al1": 2.18, "C2": 0.29, "N6": -1.51, "C7": 0.28, "C11": 0.36, "N15": -1.36, "C16": 0.96, "C17": 0.01, "N21": -1.36, "C22": 0.36}, "work_function_eV": {"clean": 4.58, "with_it": 3.49}, "d_band_centre_of_the_bonded_atoms_when_clean_eV": -3.3, "largest_move_of_a_slab_atom_Å": 0.11, "poses_and_their_eV_above_it_on_the_structures_mesh": [["Al to 1 Al and 1 Cu; N to 1 Al", 0.0], ["Al to 1 Al and 1 Cu; N to 1 Al", 0.1]], "structure_Å": "Al1 0.00 0.00 1.87; C2 -0.86 -2.65 2.66; H3 -1.84 -2.34 2.28; H4 -0.81 -2.41 3.74; H5 -0.77 -3.75 2.53; N6 0.22 -1.96 1.93; C7 1.54 -2.38 2.45; H8 1.68 -3.47 2.33; H9 2.35 -1.88 1.90; H10 1.63 -2.12 3.52; C11 -2.53 0.96 3.57; H12 -2.77 0.78 4.63; H13 -3.18 0.30 2.96; H14 -2.80 2.00 3.32; N15 -1.15 0.65 3.27; C16 -0.10 1.31 3.79; C17 -0.20 2.40 4.81; H18 -1.10 2.29 5.43; H19 0.69 2.42 5.45; H20 -0.26 3.37 4.29; N21 1.04 0.93 3.20; C22 2.33 1.53 3.46; H23 3.07 1.09 2.79; H24 2.66 1.36 4.50; H25 2.33 2.62 3.27; Cu(s) -0.35 0.34 -0.40; Al(s) 0.04 -2.10 -0.06"}, "run_times": ["a search for a fragment's poses with the learned potential PET-MAD (121 atoms): 976 s on 16 vCPUs (Intel Xeon).", "relaxations with a learned potential, and not DFT (121 atoms): 38 s on one shared H100.", "rev-vdW-DF2 relaxation of a slab, 5 runs (96 to 121 atoms): 142 to 773 s each on 16 vCPUs (AMD EPYC, Intel Xeon).", "rev-vdW-DF2 single point on a slab, with a search for lower electronic states, 3 runs (96 to 121 atoms): 40 to 225 s each on 16 vCPUs (AMD EPYC, Intel Xeon).", "r²SCAN+rVV10 single point on a slab, with a search for lower electronic states, 2 runs (96 to 121 atoms): 136 to 162 s each on 16 vCPUs (Intel Xeon).", "optB88-vdW single point on a slab, with a search for lower electronic states, 2 runs (96 to 121 atoms): 31 to 35 s each on 16 vCPUs (AMD EPYC).", "RPBE single point on a slab, with a search for lower electronic states, 2 runs (96 to 121 atoms): 27 to 72 s each on 16 vCPUs (AMD EPYC, Intel Xeon).", "rev-vdW-DF2 force constants of an adsorbate by finite differences in the DFT code, 5 runs (121 atoms): 557 to 2,131 s each on 16 vCPUs (AMD EPYC, Intel Xeon)."]}